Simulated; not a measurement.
{"formula": "Cr4GaGeN2", "space_group": "P-6m2", "property": "orbital make-up of the electronic states", "method": {"name": "r²SCAN, with Löwdin's projections of the states", "program": "our DFT code", "known_error": "In our tests on 61 crystals, our DFT code and VASP agreed within 0.05 eV on a centre and 1 point on a share nine times in ten, but another choice of orbitals often changes a share by 10 to 60% of itself, and typically moves a centre by 0.1 eV, or by 0.3 for an early metal's d and 0.7 for a metal's p."}, "notes": ["Our DFT code projects the states on free atoms' orbitals, made orthogonal by Löwdin's method, and our own script averages over energy, so counts and shares are approximate.", "A shell's centre is the mean energy of the middle 80% of its filled states, over all its element's atoms, and its marks are the means around their 10% and 90% points. Its count includes its share of the bonds, so a formally empty shell has one too.", "What a shell has below the lowest energy that is counted, as in the 2s bands of N, O and F, is left out, so its count can be short.", "Energies are from the Fermi level, and states are counted down to −12 eV, or −17 for Ga 4s and Ge 4s. A shell may have gaps between its marks, so its centre is a mean and needn't be a level. Weight in a distant band can pull a mark far out, and the centre too.", "Densities of states are of both spins, and are converged to about 5%, except beside narrow peaks and in dips. Those at the Fermi level are averaged over about 0.1 eV, so beside a steep edge they take in its tail.", "The rest of the states lies in shells that aren't named, such as most elements' outer s, or in no orbital, as between the atoms. Most metals' empty p shells aren't projected on, so their neighbours' counts and shares take in part of that weight.", "The remaining notes are on the crystal's structure and ground state.", "r²SCAN can give a metal moments that are too large, or that the real one lacks, and can choose the wrong order."], "caution": "The crystal's structure or ground state is in some doubt; see the notes after the results.", "values": {"filled_shells": {"Cr 3d": {"electrons_per_atom": 4.8, "centre_eV": -2.77, "lower_mark_eV": -6.2, "upper_mark_eV": -0.7}, "Ga 4s": {"electrons_per_atom": 1.1, "centre_eV": -6.95, "lower_mark_eV": -10.2, "upper_mark_eV": -3.3}, "Ga 4p": {"electrons_per_atom": 2.3, "centre_eV": -3.81, "lower_mark_eV": -8.3, "upper_mark_eV": -1.3}, "Ge 4s": {"electrons_per_atom": 1.4, "centre_eV": -9.39, "lower_mark_eV": -12.4, "upper_mark_eV": -4.5}, "Ge 4p": {"electrons_per_atom": 2.8, "centre_eV": -4.18, "lower_mark_eV": -8.6, "upper_mark_eV": -1.2}, "N 2p": {"electrons_per_atom": 4.2, "centre_eV": -5.78, "lower_mark_eV": -7.3, "upper_mark_eV": -2.8}}, "states_at_the_fermi_level_per_eV_per_atom": 0.53, "mean_states_per_eV_per_atom_in_ranges_from_the_fermi_level": {"−1.5 to 0 eV": 0.53, "−0.3 to 0 eV": 0.49, "0 to 0.3 eV": 0.52, "0 to 1.5 eV": 0.5}, "shares_at_the_fermi_level_percent": {"Cr 3d": 78, "Ge 4p": 9, "N 2p": 5, "Ga 4p": 3, "Ge 4s": 1, "the rest": 4}, "states_at_the_fermi_level_per_eV_per_atom_of_its_element": {"Cr 3d": 0.82, "Ga 4s": 0.018, "Ga 4p": 0.12, "Ge 4s": 0.059, "Ge 4p": 0.37, "N 2p": 0.11}}, "structure": {"cell": {"a": 2.921, "c": 12.69}, "sites": [["Cr", "2g", 0, 0, 0.3451], ["Cr", "2h", "1/3", "2/3", 0.1633], ["Ga", "1a", 0, 0, 0], ["Ge", "1d", "1/3", "2/3", 0.5], ["N", "2i", "2/3", "1/3", 0.2503]], "relaxed_in": "r²SCAN", "starting_structure": "a calculated one, made by putting other elements into a structure from the Materials Project or the Crystallography Open Database and relaxing it with the learned potential PET-OMat"}, "ground_state": {"method": "r²SCAN", "program": "our DFT code", "energy_above_hull_meV_per_atom": 65, "magnetic_order": "antiferromagnetic"}, "notes_on_the_results": {"notes": ["Within 1.5 eV of the Fermi level the density of states, per eV and atom and averaged over about 0.1 eV, is highest (1.11) at the lower end of that range. Within 1.5 eV of the Fermi level it is lowest (0.20) at −0.50 eV.", "The remaining notes are on the crystal's structure and ground state.", "In its magnetic order, a distortion strains the crystal by up to 2.7% and shifts atoms by up to 0.09 Å, which is averaged out in the structure that is given."]}, "run_times": {"this_property": ["Our DFT code, r²SCAN single point with density of states (16 atoms, 252 k-points, 1,716-point k-mesh for the density of states, spin-polarised): 92 s on 16 vCPUs (AMD EPYC)."]}}